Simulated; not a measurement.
{"formula": "K2Na4Be2O5", "space_group": "P4_2/mnm", "property": "point defect", "of": {"defect": "interstitial O"}, "method": {"name": "r²SCAN supercell at one k-point, searched from several starting structures in PBEsol, corrected for its size, and set against HSE06's band edges", "program": "VASP 6.6.1, with our DFT code for the band edges and the permittivity, and pydefect 0.10.1 for the correction"}, "notes": ["Charges from 0 to −2 were calculated, in a supercell of 104 atoms whose images lie 11.8 Å apart. There, at one mean-value k-point, away from Γ, VASP relaxed nine defect structures with PBEsol, and then, with r²SCAN, the best at each charge that the defect held. A relaxation stops, often at its first step in the second functional, once it is predicted to gain under 4 meV more in the first or 8 meV in the second, and that gain is counted. One that runs out of steps may have up to 50 meV left. The size correction (after Kumagai and Oba) uses a static permittivity of 6.4 to 7.3 by axis.", "The remaining notes are on the crystal's structure and ground state.", "The gap in r²SCAN is typically 20 to 30% too narrow, by our tests."], "structure": {"cell": {"a": 5.923, "c": 9.948}, "sites": [["K", "4f", 0.32, 0.32, 0], ["Na", "4d", 0, 0.5, 0.25], ["Na", "4e", 0, 0, 0.2256], ["Be", "4g", 0.1873, 0.8127, 0], ["O", "2a", 0, 0, 0], ["O", "8j", 0.2257, 0.2257, 0.3619]], "relaxed_in": "r²SCAN", "starting_structure": "a calculated one from the Materials Project"}, "values": {"host_band_gap_eV": 4.14, "stable_charges": [0, -2], "further_charges_may_be_stable": true, "transition_levels": [{"charges": "0/-2", "above_valence_band_eV": 2.53, "below_conduction_band_eV": 1.62}], "formation_energy_with_fermi_level_at_valence_band_top_eV": {"0": 1.3, "-1": 3.86, "-2": 6.35}, "formation_energy_with_fermi_level_in_mid_gap_eV": 1.3, "growth_for_these_energies": {"favours_the_defect": "most", "chemical_potentials_from_elements_at_0_K_eV": {"O": -1.1}, "in_equilibrium_with": ["O₂ gas at 1000 K and 1 bar"]}, "opposite_growth": {"chemical_potentials_from_elements_at_0_K_eV": {"O": -4.31}, "in_equilibrium_with": ["elemental K", "solid Na₂BeO₂ from the Materials Project"], "adds_to_formation_energy_eV": 3.21}, "capture_of_a_carrier": {"charge_before": -2, "captures": "hole", "zero_phonon_line_eV": 2.49, "relaxation_energy_eV": 0.74, "mean_phonon_energy_meV": 55, "huang_rhys_factor": 13.3, "classical_barrier_to_nonradiative_capture_eV": 1.04, "emission_peak_if_radiative_eV": 1.75, "emission_width_at_300_K_eV": 0.54}}, "ground_state": {"method": "r²SCAN", "program": "our DFT code", "energy_above_hull_meV_per_atom": 0, "magnetic_order": "none"}, "notes_on_the_results": {"notes": ["Aligned by the mean electrostatic potential, HSE06's valence-band top lies 0.80 eV below r²SCAN's, and its conduction-band bottom 0.18 eV above r²SCAN's, whose gap is 3.17 eV with the supercell's settings. Unless it is said below, a deep level stays put while those edges move, so its depth changes by that edge's shift.", "The level (0/−2) takes more than one electron at once, but there the charge −1 lies 0.03 eV higher, so near that a negative U isn't shown.", "At a charge of −2, it has 2 Be at 1.69 Å, 2 Na at 2.22 Å and 2 K at 2.44 Å. At a charge of 0, it has 1 O at 1.51 Å and 1 Be at 1.71 Å, and one O atom has moved 0.8 Å away from it.", "From its element at 0 K, whatever else that would form, it costs 1.10 eV less.", "At a charge of −2 the defect can capture a hole from the valence-band top, which frees 2.49 eV. The atoms then move, by 2.0 amu^½ Å in mass-weighted distance, and give 0.74 eV to phonons, so the emission peaks at 1.75 eV. Of that relaxation, 0.41 eV is the correction for the cell's size, mostly for the ions' polarisation beyond it. The motion and its forces are only those within the cell. By the forces that set off that motion, the phonons' mean energy is 55 meV, and so the Huang–Rhys factor is 13. That makes the band 0.48 eV wide at half its height in the cold, and 0.54 eV at 300 K. The two states' parabolas cross 1.0 eV up, which is the classical barrier to capture without light. Any error in HSE06's gap passes into these energies. This capture is at the level (−1/−2), 2.49 eV above the valence-band top and 1.65 eV below the conduction-band bottom. That isn't among the levels above, since the state at a charge of −1 misses being stable by 0.03 eV where it comes nearest. In that state, with one unpaired electron and 46% of the atoms' spin on one O, it has 2 Be at 1.74 Å, 2 Na at 2.33 Å and 2 K at 2.48 Å. Stiff modes rule the phonons' mean energy, so the Huang–Rhys factor is a lower bound. The hole is taken from its band's edge, though by this method it first traps itself in this crystal, by 0.70 eV, which would lower the zero-phonon line by as much. In our tests in GaN, this method's emission peaks were 0.15 to 0.9 eV too low.", "No run was made at a positive charge, since the search stops where PBEsol shows no level of the defect's own for more holes, so such a state isn't ruled out.", "O₂ is taken as no richer than at 1000 K and 1 bar, and all else is at 0 K. With the Fermi level less than 0.97 eV below the conduction-band bottom its energy is below zero, so it would form until it had pushed the Fermi level back.", "Each charge's spin was chosen at a k-point that splits degenerate levels, and in PBEsol unless another came close there, so a higher one may be the true one. Only its likeliest places were calculated, so a lower one may have been missed. Only the nearest neighbours are listed, so longer bonds may be left out. HSE06 often makes so wide a gap too narrow, by a few tenths of an eV or, in the widest, by over 2 eV, so levels may lie further from one edge or both than is given, and one just inside the true gap may be missed. The edges' error also passes into the formation energies of charged states, and of those with a shallow or localised carrier."], "on_the_method": {"known_error": "This sort of defect wasn't checked systematically, but donors' levels deeper than 0.1 eV were 0.4 eV from measured ones on average, and anion vacancies' 0.6 eV; formation energies were 0.5 eV off for Schottky and Frenkel pairs, nearly all in halides, and a like calculation of neutral oxygen vacancies was 0.8 eV off."}}, "run_times": {"this_property": ["Our DFT code, r²SCAN single point (26 atoms, 36 k-points): 16 s on 4 vCPUs (Intel Xeon).", "Our DFT code, HSE06 single point with band energies (26 atoms, 18 k-points, bands at 1 k-point): 33 s on 16 vCPUs (AMD EPYC).", "Our DFT code, r²SCAN single point with band energies (26 atoms, 75 k-points, bands at 4 k-points): 12 s on 4 vCPUs (Intel Xeon).", "Our DFT code, r²SCAN DFPT Γ-point phonons, permittivity and Born charges with their ground state (26 atoms, 36 k-points, further k-points of its own for the field's response): 37 s on 16 vCPUs (AMD EPYC).", "pydefect, finite-size charge corrections, 8 runs: 2 to 3 s each on 4 vCPUs (AMD EPYC), summing to 22 s.", "Its runs, timed or not, include those on the perfect crystal, and any on an element, but not those behind its hull of competing phases."]}}